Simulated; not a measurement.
{"material": "amorphous Nb₃₅Ta₂₄Ti₁₆Te₂₅ oxide", "family": "optical oxide films and glasses", "design": {"base": "Nb", "second": "Te", "second_percent": 25, "third": "Ti", "third_percent": 16, "fourth": "Ta", "fourth_percent": 24}, "nominal_atomic_percent": {"Nb": 10.62, "O": 69.65, "Ta": 7.28, "Te": 7.59, "Ti": 4.86}, "method": "One cell of this glass, which learned potentials quenched from the melt and DFT then relaxed. One cell's values scatter about the glass's. Springs kept the hot anions from pairing. So fast a quench leaves more disorder than a real glass has, and the composition may really crystallise or unmix. VASP then calculated the cells in r²SCAN+rVV10 at one k-point, without spin. A cell counts as relaxed if no force is over 0.15 eV/Å. A learned potential proposes how the ions follow a strain or a field, and directions in which it slides are pinned. That can leave one cell's modulus a fifth too high. The moduli are Voigt's averages, an upper bound. Neighbours are counted within 1.32 times the cation's usual distance to its three nearest anions, and their means are over the cations. The mean bond length averages each kind of bond's median. The formation energy is from the elements' crystals and molecules, whose runs had their own cutoff and k-meshes, with no correction. The electrons' responses are plain r²SCAN's. The spectrum is of independent electrons on a finer mesh, with the empty bands raised by HSE06's shift. Tauc's line is fitted where α is 30,000 to 200,000 per cm, and no gap is given where it ends well below the cells' lowest transitions. The index is at 633 nm, from ε∞ in a finite field, with that spectrum's dispersion.", "check_against_measurements": {"summary": "Against measurements on dense films and bulk glasses of oxides and oxynitrides, this method's mean error, and its root-mean-square error in a change, were: density 1% low and 5% (45 cases); Young's modulus 18% low and 21% (29 cases); index 1% high and 3% (34 cases); dielectric constant κ 3% low and 37% (76 cases); Tauc gap 13% low and 23% (31 cases, and 1 with no value). Over amorphous materials of all sorts, they were 1% high and 2% for 50 bond lengths, and 1% high and 13% for 53 coordination numbers. No formation energy or thermal conductivity was compared.", "properties": {"density": {"bar": "met", "least_change_taken_as_resolved": "12%"}, "Young's modulus": {"bar": "missed, with an error in a change of 21% (23% among films), against a bar of 11% and 64% for predicting no change", "least_change_taken_as_resolved": "26%"}, "refractive index": {"bar": "missed, with an error in a change of 4.1% among films, against a bar of 3.5% and 19% for predicting no change", "least_change_taken_as_resolved": "7%"}, "dielectric constant κ": {"bar": "missed, with an error in a change of 37% (45% among films), against a bar of 15% and 90% for predicting no change", "least_change_taken_as_resolved": "57%"}, "Tauc gap": {"bar": "missed, with an error in a change of 23%, against a bar of 9% and 39% for predicting no change", "least_change_taken_as_resolved": "26%"}, "mean bond length": {"bar": "missed, with an error in a change of 2.7% among films, against a bar of 2% and 22% for predicting no change", "least_change_taken_as_resolved": "4%"}, "mean coordination number": {"bar": "missed, with an error in a change of 13% (15% among films), against a bar of 10% and 69% for predicting no change", "least_change_taken_as_resolved": "17%"}}}, "atoms_in_the_cell": {"Nb": 11, "O": 69, "Ta": 7, "Te": 8, "Ti": 4}, "density_g_per_cm3": 5.492, "youngs_modulus_gpa": 74.358, "mean_coordination": 5.267, "mean_bond_length_angstrom": 1.968, "formation_energy_ev_per_atom": -2.517, "bulk_modulus_gpa": 53.212, "shear_modulus_gpa": 29.342, "failures": [], "structure_from_the_learned_potential": {"cubic_cell_side_angstrom": 11.145, "positions_angstrom": {"Nb": [[0.558, 1.836, 9.402], [6.145, 6.197, 4.635], [6.831, 9.087, 3.511], [2.841, 6.365, 2.96], [8.764, 4.144, 0.219], [1.925, 9.874, 2.061], [5.354, 1.953, 8.165], [2.012, 2.847, 4.145], [6.108, 5.613, 7.888], [5.29, 4.795, 1.356], [10.546, 7.352, 10.825]], "O": [[5.792, 0.669, 0.264], [5.152, 0.097, 8.852], [8.834, 6.095, 0.235], [6.659, 9.842, 5.248], [5.981, 1.462, 6.253], [1.739, 2.273, 10.852], [3.128, 11.011, 2.54], [1.059, 0.109, 9.044], [0.452, 8.842, 10.292], [7.367, 5.136, 4.068], [7.577, 4.688, 7.121], [10.651, 6.674, 9.093], [7.972, 2.245, 0.182], [5.506, 7.805, 3.576], [0.987, 8.555, 7.681], [8.788, 2.116, 6.218], [2.07, 4.837, 9.944], [8.146, 10.679, 9.417], [4.065, 6.109, 8.206], [0.966, 6.452, 3.344], [7.732, 8.324, 1.843], [10.677, 8.188, 1.649], [3.161, 6.633, 4.867], [8.374, 4.067, 9.584], [10.817, 3.814, 10.289], [2.568, 4.003, 5.884], [0.392, 3.191, 5.074], [2.342, 10.229, 0.163], [1.142, 9.739, 3.878], [10.126, 3.504, 1.496], [1.446, 5.84, 7.179], [4.774, 5.407, 3.141], [8.961, 8.576, 10.917], [2.762, 8.141, 2.303], [6.403, 7.019, 6.565], [9.823, 1.798, 8.694], [1.148, 2.758, 7.9], [7.817, 7.664, 4.721], [10.613, 5.729, 5.643], [10.947, 8.17, 5.381], [8.883, 10.309, 6.465], [9.05, 1.455, 2.823], [0.443, 6.066, 0.54], [2.942, 7.752, 10.27], [10.479, 0.534, 4.797], [3.331, 5.762, 1.084], [1.034, 1.986, 2.668], [4.505, 2.965, 1.342], [1.982, 0.856, 5.172], [6.014, 6.611, 1.054], [3.92, 2.261, 4.325], [8.286, 11.04, 0.843], [4.996, 4.949, 10.575], [6.282, 10.695, 2.681], [5.058, 5.161, 5.955], [4.274, 2.341, 9.8], [9.169, 7.712, 7.258], [7.099, 4.271, 1.287], [6.108, 8.894, 10.684], [8.866, 9.801, 3.437], [6.815, 6.532, 9.391], [6.597, 9.084, 7.918], [3.665, 1.567, 7.148], [10.225, 4.21, 7.545], [7.286, 1.941, 8.639], [10.386, 1.238, 11.011], [5.4, 3.832, 8.122], [11.033, 10.749, 1.778], [2.338, 4.339, 3.173]], "Ta": [[9.362, 9.511, 1.656], [3.491, 5.992, 10.092], [7.738, 8.644, 6.493], [8.656, 3.263, 7.748], [10.566, 1.543, 1.803], [11.068, 7.15, 7.244], [7.231, 7.463, 11.138]], "Te": [[4.279, 0.827, 5.515], [10.416, 6.837, 4.124], [2.067, 9.48, 9.534], [0.741, 10.579, 5.488], [7.042, 1.126, 1.717], [1.054, 4.206, 0.375], [8.564, 0.54, 5.176], [3.965, 1.465, 0.266]], "Ti": [[6.42, 10.115, 9.362], [8.679, 1.095, 10.011], [3.27, 5.586, 6.343], [0.692, 4.078, 6.645]]}}, "structure_relaxed_by_dft": {"cubic_cell_side_angstrom": 11.166, "positions_angstrom": {"Nb": [[0.547, 1.819, 9.429], [6.141, 6.201, 4.638], [6.799, 9.098, 3.475], [2.882, 6.371, 2.969], [8.829, 4.161, 0.195], [1.934, 9.893, 2.056], [5.339, 1.954, 8.193], [2.039, 2.836, 4.153], [6.114, 5.631, 7.909], [5.333, 4.813, 1.333], [10.541, 7.375, 10.843]], "O": [[5.816, 0.77, 0.287], [5.197, 0.103, 8.894], [8.815, 6.12, 0.227], [6.683, 9.856, 5.237], [5.985, 1.465, 6.275], [1.72, 2.267, 10.879], [3.137, 11.024, 2.561], [1.02, 0.084, 9.071], [0.481, 8.821, 10.333], [7.314, 5.088, 4.076], [7.59, 4.708, 7.143], [10.602, 6.693, 9.105], [8.024, 2.282, 0.234], [5.458, 7.84, 3.591], [1.001, 8.532, 7.771], [8.812, 2.101, 6.232], [2.049, 4.856, 9.972], [8.186, 10.722, 9.443], [4.079, 6.093, 8.243], [0.981, 6.424, 3.324], [7.727, 8.352, 1.839], [10.672, 8.202, 1.662], [3.163, 6.626, 4.898], [8.407, 4.072, 9.595], [10.82, 3.837, 10.322], [2.592, 4.002, 5.91], [0.426, 3.177, 5.094], [2.328, 10.232, 0.16], [1.062, 9.808, 3.83], [10.195, 3.524, 1.493], [1.452, 5.821, 7.241], [4.777, 5.434, 3.126], [8.973, 8.607, 10.934], [2.766, 8.157, 2.349], [6.409, 7.034, 6.586], [9.831, 1.824, 8.717], [1.148, 2.762, 7.936], [7.767, 7.648, 4.693], [10.705, 5.723, 5.644], [11.079, 8.149, 5.392], [8.908, 10.311, 6.456], [9.106, 1.459, 2.841], [0.383, 6.057, 0.533], [2.952, 7.777, 10.24], [10.512, 0.548, 4.85], [3.323, 5.808, 1.069], [1.055, 1.977, 2.669], [4.484, 3.0, 1.323], [1.993, 0.841, 5.168], [5.997, 6.647, 1.049], [3.953, 2.254, 4.358], [8.272, 11.086, 0.869], [5.013, 4.941, 10.587], [6.28, 10.728, 2.665], [5.07, 5.178, 5.985], [4.261, 2.327, 9.827], [9.202, 7.711, 7.176], [7.126, 4.309, 1.271], [6.135, 8.943, 10.701], [8.861, 9.823, 3.445], [6.819, 6.56, 9.428], [6.637, 9.089, 7.924], [3.673, 1.539, 7.157], [10.241, 4.217, 7.54], [7.296, 1.967, 8.659], [10.391, 1.255, 11.017], [5.416, 3.826, 8.13], [11.034, 10.772, 1.731], [2.374, 4.34, 3.198]], "Ta": [[9.378, 9.55, 1.666], [3.485, 6.0, 10.145], [7.741, 8.646, 6.458], [8.667, 3.267, 7.744], [10.601, 1.555, 1.794], [11.102, 7.14, 7.27], [7.237, 7.485, 11.154]], "Te": [[4.316, 0.814, 5.528], [10.503, 6.838, 4.142], [2.067, 9.494, 9.548], [0.758, 10.604, 5.476], [7.06, 1.155, 1.747], [1.045, 4.227, 0.384], [8.598, 0.53, 5.182], [3.967, 1.483, 0.288]], "Ti": [[6.468, 10.124, 9.357], [8.67, 1.138, 10.026], [3.282, 5.584, 6.382], [0.708, 4.066, 6.674]]}}, "run_times": ["melt and quench on the learned potential PET-MAD-S 1.6 (with VASP's single points, to correct its pressure), 6 runs (99 to 102 atoms): 4,351 to 4,945 s each on 4 vCPUs (Intel Xeon).", "r²SCAN+rVV10 relaxation in VASP, 6 runs (99 to 102 atoms): 612 to 1,989 s each on 16 vCPUs (AMD EPYC).", "r²SCAN response to a field in VASP, 4 runs (99 to 102 atoms): 2,238 to 4,232 s each on 16 vCPUs (AMD EPYC).", "r²SCAN+rVV10 force constants in VASP, 4 runs (99 to 102 atoms): 625 to 738 s each on 16 vCPUs (AMD EPYC, Intel Xeon).", "r²SCAN+rVV10 elastic constants in VASP, 6 runs (99 to 102 atoms): 1,153 to 1,522 s each on 16 vCPUs (AMD EPYC).", "HSE06 levels in VASP, 4 runs (99 to 102 atoms): 243 to 388 s each on 16 vCPUs (AMD EPYC).", "r²SCAN optical spectrum in VASP, 4 runs (99 to 102 atoms): 880 to 1,411 s each on 16 vCPUs (AMD EPYC)."]}